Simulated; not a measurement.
{"formula": "Ag2AlBS4", "space_group": "I-4", "property": "second-order optical susceptibility", "method": {"name": "r²SCAN perturbation theory to third order, for the electrons at low frequency with the ions held", "program": "The DFT code, with our own scripts for the figures over directions", "known_error": "In our tests on 17 crystals with gaps over 1.5 eV in r²SCAN, a main entry was typically 15% from the one measured with infrared light and at worst 3 times it, in NaNO₂, and small entries were far rougher."}, "notes": ["The response has local fields but no excitons, and keeps r²SCAN's own gap, which is about 2.6 eV on its k-mesh, though a mesh can miss the band edges.", "d is half of χ⁽²⁾, in Voigt's notation with x, y and z along a, b and c. Symmetry, and Kleinman's at low frequency, gives the entries that aren't listed, and all change sign in the inverted crystal.", "A powder's d is Kurtz and Perry's root mean square over orientations, which ignores phase matching. The largest d is a size, without its sign.", "The remaining notes are on the crystal's structure and ground state.", "r²SCAN puts Cu's and Ag's filled d levels too high, so such a compound's gap is typically 0.6 to 1.1 eV too narrow, and can close."], "values": {"powder_d_pm_per_V": 6.25, "largest_d_with_pump_and_harmonic_polarised_alike_pm_per_V": 8.54, "light_polarised_for_that_d": "at θ = 55° from z and φ = −35° from x", "d_pm_per_V": {"d14": 6.96, "d31": -2.51}, "refractive_indices_for_light_polarised": {"across c": 2.493, "along c": 2.395}, "miller_ratio_pm_per_V": 0.048}, "structure": {"cell": {"a": 5.59, "c": 9.546}, "sites": [["Ag", "2a", 0, 0, 0], ["Ag", "2c", 0, 0.5, 0.25], ["Al", "2b", 0, 0, 0.5], ["B", "2d", 0, 0.5, 0.75], ["S", "8g", 0.1821, 0.2784, 0.6353]], "relaxed_in": "r²SCAN", "starting_structure": "a calculated one from the Alexandria database"}, "ground_state": {"method": "r²SCAN", "program": "dft", "energy_above_hull_meV_per_atom": 28, "magnetic_order": "none"}, "notes_on_the_results": {"notes": ["Miller's ratio is the powder's d over the cube of the mean linear susceptibility. The run bounds its own numerical error at 0.02 pm/V in an entry of d."]}, "run_times": {"this_property": ["r²SCAN DFPT Raman tensors and χ⁽²⁾ with their ground state (8 atoms, 4×4×4 k-mesh, 6×6×6 k-mesh for the density and further k-points of its own for the field's response): 71 s on 16 vCPUs (AMD EPYC)."]}}